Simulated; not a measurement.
{"formula": "DySCl", "space_group": "P2_1/c", "property": "band gap under pressure", "method": {"name": "r²SCAN, from cells of slightly less and more volume with the shape and atoms relaxed, at 0 K", "program": "our DFT code", "known_error": "In our tests of r²SCAN on nine mostly stiff crystals without moments, the gap's dE/d ln V was on average 1.0 eV from the measured one and its dE/dP 7 meV per GPa, though a soft crystal's error per GPa can be many times that; none of those tests used our PAW files with 4f in the core."}, "notes": ["With 4f held in the core, the band edges are those of the other electrons, and the real crystal may have a 4f level between them.", "The remaining notes are on the crystal's structure and ground state.", "Dy is calculated as trivalent, with its 4f electrons held in the core, so their moment and levels are left out. Its PAW file is pslibrary's, regenerated with an added f projector that was set by agreement with VASP.", "The gap in r²SCAN is usually too narrow, but the 4f levels that are left out, above all Pr's and Tb's, can really lie inside a wide gap, and make the real one narrower still."], "caution": "Some of these results are doubtful; see the notes after them.", "values": {"gap_slope_with_pressure_meV_per_GPa": -59.3, "gap_slope_with_log_volume_eV": 3.45, "least_direct_gap_slope_with_log_volume_eV": null, "hydrostatic_bulk_modulus_GPa": 58.2}, "structure": {"cell": {"a": 6.625, "b": 6.656, "c": 6.798, "beta": 100.98}, "sites": [["Dy", "4e", 0.1887, 0.0445, 0.2937], ["S", "4e", 0.0637, 0.7426, 0.5121], ["Cl", "4e", 0.4376, 0.167, 0.6607]], "relaxed_in": "r²SCAN", "starting_structure": "a calculated one from the Materials Project"}, "ground_state": {"method": "r²SCAN", "program": "our DFT code", "energy_above_hull_meV_per_atom": 0, "band_gap_eV": 3.14, "magnetic_order_without_4f_moments": "none"}, "notes_on_the_results": {"notes": ["With 2% less and more volume (steps of 0.02 in ln V), and the shape and atoms relaxed, the pressure changes by +1.18 and −1.15 GPa, which is a bulk modulus of 58.2 GPa. Each 1% of volume changes a by 0.54%, b by 0.17% and c by 0.35%, and the angles too.", "The r²SCAN gap changes by −73 meV when squeezed and by +65 meV when stretched, so dE/d ln V is 3.45 eV and dE/dP is −59.3 meV per GPa.", "The least direct gap changes by −74 meV when squeezed and by +64 meV when stretched. Those make no single slope. The squeezed side alone gives a dE/d ln V of 3.70 eV and the stretched side 3.22, and neither counts as a result.", "The remaining notes are on the crystal's structure and ground state.", "Only estimates put some other structures of this formula higher, so one may still be lower. They rest on stored DFT results in our DFT code's r²SCAN+rVV10 and VASP's r²SCAN, shifted by a fit to the scale of our DFT code's r²SCAN. Only the shift depends on structures that a learned potential relaxed."]}, "run_times": {"this_property": ["Our DFT code, r²SCAN relaxation in a fixed cell, 9 runs (12 atoms, 126 k-points): from 10 s (1 step) to 22 s (5 steps) on 16 vCPUs (AMD EPYC), summing to 2.6 min.", "Our DFT code, r²SCAN single point with band energies, 3 runs (12 atoms, 36 k-points, bands at 62 k-points): 8 to 9 s each on 16 vCPUs (AMD EPYC), summing to 25 s.", "Together these used 48 vCPU-minutes."]}}